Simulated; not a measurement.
{"formula": "CaAu2F12", "space_group": "C2", "property": "electric field gradients and quadrupole couplings", "method": {"name": "r²SCAN+rVV10", "program": "dft", "known_error": "These runs use's own PAW data, which differ from the ground state's."}, "notes": ["The gradients are for atoms at rest. Vzz is the tensor's principal value of largest size. A coupling is the size of eQVzz/h, for the isotope's tabulated quadrupole moment Q (Stone, IAEA, INDC(NDS)-0833, 2021). A site's number counts its element's sites in the structure's order.", "Spin–orbit coupling is left out, which can move the gradients at and beside Au. In our tests it moved some heavy elements' by next to nothing, and Bi's in Bi₂Se₃ by over half.", "The remaining notes are on the crystal's structure and ground state.", "In our tests on compounds of Rh, Ir, Pd, Pt or Au with oxygen or a halogen, the gap in r²SCAN+rVV10 was typically 30 to 50% narrower than HSE06's, which may itself be too wide."], "structure": {"cell": {"a": 5.104, "b": 8.717, "c": 9.591, "beta": 100.35}, "sites": [["Ca", "2a", 0, 0, 0], ["Au", "4c", 0.0849, 0.6629, 0.2642], ["F", "4c", 0.0921, 0.5033, 0.8614], ["F", "4c", 0.1221, 0.8126, 0.8616], ["F", "4c", 0.146, 0.1734, 0.8567], ["F", "4c", 0.1865, 0.6542, 0.6277], ["F", "4c", 0.2171, 0.0135, 0.6218], ["F", "4c", 0.2414, 0.32, 0.6213]], "relaxed_in": "r²SCAN+rVV10", "starting_structure": "a guess, made by putting other elements into another crystal's structure, and relaxing or resizing it with learned potentials"}, "values": {"sites": {"Ca": {"Vzz_1e21_V_per_m2": -0.9, "asymmetry": 0.5, "isotope": "43Ca", "quadrupole_coupling_size_MHz": 0.885, "highest_NQR_line_MHz": 0.185}, "Au": {"Vzz_1e21_V_per_m2": -3.55, "asymmetry": 0.09, "Vzz_axis": "at 54° to its shortest bond (to F)", "isotope": "197Au", "quadrupole_coupling_size_MHz": 46.9, "highest_NQR_line_MHz": 23.5}, "F1": {"Vzz_1e21_V_per_m2": 22.4, "asymmetry": 0.09}, "F2": {"Vzz_1e21_V_per_m2": 22.3, "asymmetry": 0.09}, "F3": {"Vzz_1e21_V_per_m2": 22.5, "asymmetry": 0.08}, "F4": {"Vzz_1e21_V_per_m2": 36.1, "asymmetry": 0.01}, "F5": {"Vzz_1e21_V_per_m2": 36.3, "asymmetry": 0.01}, "F6": {"Vzz_1e21_V_per_m2": 36.3, "asymmetry": 0.01}}}, "ground_state": {"method": "r²SCAN+rVV10", "program": "dft", "energy_above_hull_meV_per_atom": 0, "magnetic_order": "none"}, "notes_on_the_results": {"notes": ["Among the atoms of Au, Vzz lies along 2 different directions.", "By Löwdin's projections in the DFT code, Au's d orbitals hold 8.23 electrons, and dxy + dx²−y² − (dxz + dyz)/2 − dz² is 0.00, with z along the axis of Vzz. These counts move charge from anions to cations, so they compare only between sites with like neighbours, and to about 0.03 electron. A positive imbalance makes Vzz more positive, but uneven p orbitals, which aren't counted, often outweigh it.", "The gradient at Au is less sure than the known error says. Those of linear gold(I) were 11 to 38% too small, and those of square-planar gold(III) up to 1.9 mm/s off, most of all where the measured one is near zero.", "The remaining notes are on the crystal's structure and ground state.", "The crystal's relaxation began in space group P1 with 15 atoms in the primitive cell, and ended within 0.03 Å of the higher symmetry of space group C2.", "An estimate puts this formula's other structure higher. It rests on a stored DFT result in the DFT code's r²SCAN, shifted by a fit to the scale of the DFT code's r²SCAN+rVV10. Only the shift depends on a structure that a learned potential relaxed."]}, "run_times": {"this_property": ["r²SCAN+rVV10 single point with electric field gradients (15 atoms, 224 k-points): 1.7 min on 4 vCPUs (Intel Xeon).", "r²SCAN+rVV10 single point (15 atoms, 224 k-points): 44 s on 16 vCPUs (AMD EPYC).", "Together these used 18 vCPU-minutes."]}}